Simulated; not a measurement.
{"formula": "CsNO3", "space_group": "P3_1", "property": "relaxed structure and ground state", "method": {"name": "PBE", "program": "dft", "in_general": "The crystal is relaxed with density functional theory in a plane-wave PAW code, using PBE, a GGA functional, with spin. DFT starts from a learned potential's guess (PET-MAD or PET-OMat) where that lies near the starting structure, and from the starting structure too where the guess goes far. A few collinear magnetic orders are tried wherever a moment survives, and the relaxation keeps the starting symmetry unless such an order lowers it. All this is at 0 K, for perfectly ordered crystals, without zero-point energy, spin–orbit coupling, a Hubbard U or long-range dispersion forces."}, "values": {"volume_Å3_per_atom": 19.13, "density_g_per_cm3": 3.38, "formation_energy_eV_per_atom": -1.006, "band_gap_eV": 3.37, "least_direct_gap_eV": 3.39, "magnetic_order": "none"}, "structure": {"cell": {"a": 11.206, "c": 7.917}, "sites": [["Cs", "3a", 0.0978, 0.2201, 0], ["Cs", "3a", 0.111, 0.5552, 0.3506], ["Cs", "3a", 0.4462, 0.2296, 0.3712], ["N", "3a", 0.0957, 0.8927, 0.1393], ["N", "3a", 0.1302, 0.5926, 0.8266], ["N", "3a", 0.4619, 0.2229, 0.8989], ["O", "3a", 0.0243, 0.2441, 0.4363], ["O", "3a", 0.0639, 0.8127, 0.2643], ["O", "3a", 0.073, 0.466, 0.7953], ["O", "3a", 0.0958, 0.6373, 0.9534], ["O", "3a", 0.1108, 0.1113, 0.3812], ["O", "3a", 0.2248, 0.6784, 0.7291], ["O", "3a", 0.4132, 0.2999, 0.9335], ["O", "3a", 0.4221, 0.1455, 0.7711], ["O", "3a", 0.5533, 0.2231, -0.0052]], "relaxed_in": "PBE", "starting_structure": "a calculated one from the Materials Project", "before_relaxation": {"space_group": "P3_1", "cell": {"a": 10.846, "c": 7.681}, "sites": [["Cs", "3a", 0.099, 0.2217, 0], ["Cs", "3a", 0.1089, 0.5537, 0.3512], ["Cs", "3a", 0.4451, 0.2305, 0.3765], ["N", "3a", 0.0977, 0.8997, 0.1348], ["N", "3a", 0.136, 0.5983, 0.8257], ["N", "3a", 0.4677, 0.2278, 0.9083], ["O", "3a", 0.0091, 0.2324, 0.4275], ["O", "3a", 0.0718, 0.8179, 0.2624], ["O", "3a", 0.0745, 0.4668, 0.8003], ["O", "3a", 0.103, 0.6503, 0.9523], ["O", "3a", 0.1097, 0.1049, 0.3781], ["O", "3a", 0.2337, 0.6821, 0.7225], ["O", "3a", 0.4222, 0.3107, 0.9466], ["O", "3a", 0.4229, 0.1486, 0.7768], ["O", "3a", 0.561, 0.224, 0.0044]]}}, "notes_on_the_results": {"notes": ["Relaxed CsNO₃: space group P3_1, 45 atoms in the primitive cell, 19.13 Å³ per atom, 3.38 g/cm³", "Neighbours: Cs1 has 12 O at 3.20 to 3.71 Å. Cs2 and Cs3 have 11 O at 3.19 to 3.63 Å [1 more O at 3.77 to 3.87 Å]. N1, N2 and N3 have 3 O at 1.26 to 1.27 Å. O1, O2, O4, O5, O6, O8 and O9 have 1 N at 1.26 to 1.27 Å and 4 Cs at 3.19 to 3.71 Å. O3 and O7 have 1 N at 1.26 Å and 3 Cs at 3.22 to 3.63 Å. The shortest Cs–N distance is 3.74 Å.", "Formation energy: −1.006 eV per atom, from bcc Cs (space group Im-3m), N₂ molecules and O₂ molecules.", "Magnetism: no moments survive from a start with parallel spins.", "Band gap (PBE): 3.37 eV, indirect, from Γ to L. The least direct gap is 3.39 eV, at L."]}, "run_times": {"this_calculation": ["The learned potential PET-MAD, first guess at the structure, which DFT may not use (45 atoms): 22 s on 4 vCPUs (Intel Xeon).", "PBE single point (45 atoms, 12 k-points, spin-polarised): 56 s on 4 vCPUs (Intel Xeon).", "PBE single point (45 atoms, 48 k-points): 30 s on 16 vCPUs (Intel Xeon).", "PBE relaxation (45 atoms, 12 k-points, 6 steps): 43 s on 16 vCPUs (Intel Xeon).", "PBE single point with band energies, 2 runs (45 atoms, 12 k-points): 11 s (bands at 12 k-points) and 14 s (bands at 16 k-points) on 16 vCPUs (AMD EPYC).", "Together these used 31 vCPU-minutes."]}}